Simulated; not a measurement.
{"formula": "LiFeP3O9", "space_group": "P2_12_12_1", "property": "relaxed structure and formation energy", "method": {"name": "r²SCAN+U (U = 2.5 eV on Fe)", "program": "dft", "known_error": "On oxides and halides with a U in our tests, it missed measured formation enthalpies by 0.03 eV per atom and volumes by 1% on average. Its competing phases and elements may have used any of our builds. Put on one zero, their energies agreed within 0.13 meV per atom in nine of ten, but about one magnetic run in fifty ended in another state."}, "notes": ["A learned potential took the relaxation's first steps, and DFT finished it. No distortion of lower symmetry was looked for, except any that an order of spins or orbitals brings, so the crystal may be unstable against one.", "The hull is built from a list of measured and predicted phases of these elements, in the same method. Most of those were relaxed by a learned potential and then loosely by DFT, which in a few left the potential's cell as it was.", "The energies of the metals with a U, and of O₂, F₂ and Cl₂, each have a shift that is fitted to measured formation enthalpies.", "A label such as P1 counts that element's sites, in the structure's order.", "The formation energy is relative to bcc Li, Fe's fitted energy, black P (measured enthalpies usually start from red P or else from white P, which lies higher) and O₂'s fitted energy.", "In our tests on oxides, the gap in r²SCAN with a U missed measured ones by 0.5 eV on average, and was about as often too wide as too narrow.", "r²SCAN+U can choose the wrong magnetic order, or give one to a crystal that really has none."], "caution": "Some of these results are doubtful; see the notes after them.", "values": {"formation_energy_eV_per_atom": -2.388, "energy_above_hull_meV_per_atom": 0, "band_gap_eV": 3.5, "gap_is_direct": true, "least_direct_gap_eV": 3.5, "density_g_per_cm3": 3.15, "volume_Å3_per_atom": 11.29, "magnetic_order": "ferromagnetic", "kind_of_order_is_decided_in_this_method": false, "net_moment_μB_per_formula_unit": 4.0, "dimensions_of_bonding": 3, "is_polar": false, "nearest_neighbours_Å": {"P–O": 1.48, "Li–O": 2.01, "Fe–O": 2.06}, "neighbours": {"Li": "6 O at 2.01 to 2.34 Å [LiO₆ octahedron, uneven bonds, angles 84 to 101°]", "Fe": "6 O at 2.06 to 2.19 Å [FeO₆ octahedron, angles 85 to 100°]", "P1, P2 and P3": "4 O at 1.48 to 1.61 Å", "O1, O6 and O9": "2 P at 1.59 to 1.61 Å (126 to 134° apart)", "O2, O3, O5 and O7": "1 P at 1.48 to 1.50 Å, 1 Li at 2.03 to 2.26 Å and 1 Fe at 2.06 to 2.19 Å", "O4": "1 P at 1.50 Å, 1 Fe at 2.08 Å (P–O–Fe 120°) and 1 Li at 2.34 Å", "O8": "1 P at 1.49 Å, 1 Li at 2.01 Å and 1 Fe at 2.14 Å"}, "shortest_distances_of_other_pairs_Å": {"Li–Fe": 3.03}, "lowest_mixture_of_other_formulas": [{"formula": "FeP2O6", "space_group": "C2/c", "share_of_atoms": 0.643, "formation_energy_eV_per_atom": -2.291, "structure_is_from": "the Materials Project"}, {"formula": "LiPO3", "space_group": "P2/c", "share_of_atoms": 0.357, "formation_energy_eV_per_atom": -2.547}], "energy_above_that_mixture_meV_per_atom": -5}, "structure": {"cell": {"a": 8.352, "b": 8.65, "c": 8.751}, "sites": [["Li", "4a", 0.1542, 0.1239, 0.1151], ["Fe", "4a", 0.1266, 0.8562, 0.3404], ["P", "4a", 0.0308, 0.3214, 0.8165], ["P", "4a", 0.1856, 0.4773, 0.3126], ["P", "4a", 0.2009, 0.8086, 0.9373], ["O", "4a", 0.0378, 0.7725, 0.8459], ["O", "4a", 0.088, 0.6086, 0.3706], ["O", "4a", 0.102, 0.8749, 0.5835], ["O", "4a", 0.1194, 0.3836, 0.1829], ["O", "4a", 0.1352, 0.1946, 0.8769], ["O", "4a", 0.1409, 0.4638, 0.7641], ["O", "4a", 0.1589, 0.8641, 0.0927], ["O", "4a", 0.1912, 0.0952, 0.3403], ["O", "4a", 0.2276, 0.3631, 0.4513]], "relaxed_in": "r²SCAN+U (U = 2.5 eV on Fe)", "before_relaxation": {"source": "a calculated one from the Materials Project", "space_group": "P2_12_12_1", "cell": {"a": 8.536, "b": 8.639, "c": 8.855}, "sites": [["Li", "4a", 0.1534, 0.1346, 0.1143], ["Fe", "4a", 0.1284, 0.8571, 0.3407], ["P", "4a", 0.028, 0.3219, 0.8176], ["P", "4a", 0.1888, 0.478, 0.3093], ["P", "4a", 0.2003, 0.8088, 0.9382], ["O", "4a", 0.0404, 0.7746, 0.8453], ["O", "4a", 0.0918, 0.6125, 0.3637], ["O", "4a", 0.1038, 0.8767, 0.5836], ["O", "4a", 0.1238, 0.3823, 0.1814], ["O", "4a", 0.1292, 0.1938, 0.8784], ["O", "4a", 0.1386, 0.4642, 0.7639], ["O", "4a", 0.158, 0.8615, 0.0936], ["O", "4a", 0.1917, 0.092, 0.344], ["O", "4a", 0.2279, 0.3643, 0.4501]]}}, "notes_on_the_results": {"notes": ["The lowest orders that were compared lie within 1 meV per magnetic atom of each other, so in this method the crystal would order only below about 10 K, if at all, unless other pairs of spins couple more strongly.", "Through its 6 O, Li shares edges with 3 Fe, and corners with 6 P. Through its 6 O, Fe shares edges with 3 Li, and corners with 6 P. Through its 4 O, each P shares corners with 2 Li, 2 Fe and 2 P (P–O–P 126 to 134°).", "Another structure of this formula, one from the Materials Project in space group P1, lies 58 meV per atom above the crystal.", "The relaxed crystal is itself among the listed phases, one from the Materials Project, and the Materials Project or the COD lists a sample in its space group.", "The magnetic order is undecided, since the lowest states are too close to rank with confidence.", "The gap depends on the order: in r²SCAN+U and on the same k-points, another state, with opposed spins and no net moment, has a gap that is 0.07 eV wider.", "Occupations of the d shells' natural orbitals, out of 1 for each spin, with U = 2.5 eV on Fe: Fe, majority 1.00 × 3, 0.99 × 2 and minority 0.99, 0.10, 0.07, 0.03 × 2.", "The electrons with a U may settle in several states, and this is the lowest that a search found in this cell.", "The band gap is direct, at Γ. Both edges of the gap belong to the minority spin."]}, "run_times": {"relaxation_and_ground_state": ["The learned potential PET-OMat, first guess at the structure, which DFT may not use (56 atoms): 14 s on 4 vCPUs (AMD EPYC).", "r²SCAN+U single point, 19 runs: from 12 s (56 atoms, 3×3×3 k-mesh, light settings) to 1.8 min (56 atoms, 54 k-points, spin-polarised) on 16 vCPUs, summing to 17 min.", "r²SCAN+U search for the lowest filling of the orbitals, 2 runs (56 atoms, 4 k-points, spin-polarised, light settings): 7.8 to 17 min each on 4 vCPUs (AMD EPYC).", "r²SCAN+U relaxation (56 atoms, 3×3×3 k-mesh, spin-polarised, 10 steps): 2.8 min on 16 vCPUs (AMD EPYC).", "r²SCAN+U single point with band energies, 2 runs (56 atoms, 54 k-points, spin-polarised): 60 s (bands at 9 k-points) and 1.7 min (bands at 43 k-points) on 16 vCPUs (AMD EPYC).", "Together these used 7.6 vCPU-hours."]}}